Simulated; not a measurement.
{"formula": "ZnF2·2H2O", "space_group": "C2/m", "property": "Bader charges", "method": {"name": "r²SCAN+rVV10, with Bader's analysis of the density", "program": "our DFT code", "known_error": "In our tests on over 100 crystals, our DFT code's and VASP's mean charges of an element differed by 0.01 e in the median, and by about 0.3 e at most, in perchlorates, where our DFT code's match a calculation with all the electrons."}, "notes": ["A Bader charge is not an oxidation state: in a salt it's usually smaller, and in an alloy it also counts how the atoms share the space.", "Our own script averages the atoms' charges, and gives any maximum of the density on a bond between two like atoms of a non-metal or metalloid to those atoms.", "The remaining notes are on the crystal's structure and ground state.", "The gap in r²SCAN+rVV10 is typically 20 to 30% too narrow, by our tests."], "structure": {"cell": {"a": 6.279, "b": 7.591, "c": 3.101, "beta": 101.32}, "sites": [["Zn", "2a", 0, 0, 0], ["O", "4g", 0, 0.264, 0], ["H", "8j", 0.1049, 0.3394, 0.1903], ["F", "4i", 0.2235, 0, 0.5758]], "relaxed_in": "r²SCAN+rVV10", "starting_structure": "a calculated one, made by putting other elements into a structure from the Materials Project or the Crystallography Open Database and relaxing it with the learned potential PET-OMat"}, "values": {"mean_charges_e": {"Zn": 1.5, "O": -1.27, "H": 0.65, "F": -0.79}, "mean_basin_volumes_Å3": {"Zn": 8.5, "O": 15.4, "H": 1.5, "F": 13.5}}, "ground_state": {"method": "r²SCAN+rVV10", "program": "our DFT code", "energy_above_hull_meV_per_atom": 2, "magnetic_order": "none"}, "run_times": {"this_property": ["Our DFT code, r²SCAN+rVV10 single point with Bader charges (9 atoms, 540 k-points): 19 s on 4 vCPUs (Intel Xeon)."]}}